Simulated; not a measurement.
{"formula": "CaTiO3", "space_group": "Pnma", "property": "core-level binding energy in X-ray photoemission", "of": {"line": "Ca 2p3/2"}, "method": {"name": "HSE06 without the valence electrons' spin–orbit coupling, with a core electron taken out of one atom in a supercell of 80 atoms, and the valence electrons relaxed (ΔSCF)", "program": "dft", "known_error": "In our tests without moments, this calculation in HSE06 missed 25 measured lines of B to Ti by 0.45 eV on average, mostly on the low side."}, "notes": ["The hole leaves the supercell charged. The DFT code adds 0.38 eV for its periodic images, with the electrons' permittivity of 5.6 to 5.7 that it gives in r²SCAN.", "Counted from the valence band's top, an energy tells as much of that top as of the atom's charge, and a spectrum that is counted from the Fermi level would lie higher.", "The energies are the calculation's own, with no measured line to set their scale. In the supercell, the DFT code's search for a lower state of the electrons was off. Satellites, vibrations and surfaces are left out.", "The remaining notes are on the crystal's structure and ground state.", "The gap in r²SCAN is typically 20 to 30% too narrow, by our tests."], "values": {"binding_energy_from_the_valence_band_top_eV": 342.5, "counted_from": "the valence band's top"}, "structure": {"cell": {"a": 5.451, "b": 7.624, "c": 5.362}, "sites": [["Ca", "4c", 0.0419, 0.25, 0.4912], ["Ti", "4a", 0, 0, 0], ["O", "4c", 0.481, 0.25, 0.5768], ["O", "8d", 0.21, 0.5403, 0.7094]], "relaxed_in": "r²SCAN", "starting_structure": "a measured one from the Crystallography Open Database"}, "ground_state": {"method": "r²SCAN", "program": "dft", "energy_above_hull_meV_per_atom": 0, "magnetic_order": "none"}, "notes_on_the_results": {"notes": ["The same calculation in plain r²SCAN gives 345.71 eV. Part of that difference is the core's own, and alike in all of the element's crystals."]}, "run_times": {"this_property": ["HSE06 single point (20 atoms, 32 k-points): 34 s on 16 vCPUs (AMD EPYC).", "r²SCAN DFPT permittivity and Born charges with their ground state (20 atoms, 90 k-points, 360-point k-mesh for the field's response in a reduced basis): 94 s on 16 vCPUs (AMD EPYC).", "pydefect, image-charge correction: 2 s on 4 vCPUs (AMD EPYC).", "HSE06 ΔSCF core-level binding energy from a ground state and a spin-polarised core-hole run (80 atoms, 8 k-points): 13 min on 32 vCPUs (AMD EPYC).", "r²SCAN single point (20 atoms, 32 k-points): 4 s on 4 vCPUs (AMD EPYC).", "r²SCAN ΔSCF core-level binding energy from a ground state and a spin-polarised core-hole run (80 atoms, 8 k-points): 2.6 min on 16 vCPUs (Intel Xeon).", "Together these used 8.4 vCPU-hours."]}}